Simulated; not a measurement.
{"series": "B atoms through sheets with no defect", "what_changes": "the sheet", "about": "These values are gathered from the members' own records, and the series may have further members that aren't given here. A pair of members is compared in the methods that have both. The methods disagree on it if two put it in opposite orders, each by more than any stated margin, and it's otherwise too close to tell if one is within that margin. Signs are counted likewise. A percentage is null where the mean size is within the margin. Agreement between methods doesn't show that they're right.", "quantities": [{"quantity": "the barrier for one neutral atom to pass through, from where it lands on the upper face (0 where it falls into the opening; a low one can hide a deep trap, as it leaves out the energy to get away), in eV", "methods_and_checks": ["Plane-wave PAW DFT in VASP 6.6.1, on a neutral, free-standing sheet. r²SCAN+rVV10 (in TaS₂ and NbS₂, rev-vdW-DF2) relaxed the minima and paths, which the learned potential PET-MAD-S 1.6 proposed, and the other functionals are single points at its structures. Energies are static, with no zero-point terms. This kind missed its only measured barrier: r²SCAN+rVV10 gives 4.2 eV for H through flat graphene, four times the 1.0 eV that one lab infers for it (Sun et al., arXiv:1912.09220), perhaps of another process. H's binding to graphene is within 3% of a value inferred from its lifetime on graphite, and Si's bond in graphene's vacancy within 4% of its imaged length. Six of seven observed sites or moments are right. The exception is H on h-BN, which is seen on B in a thin film, and here rests unbonded. Nothing is checked for the chalcogenides, or for a barrier at a defect. The search can miss a lower path or minimum. Two random cases that were searched again, harder and from another seed, gave the same within 1 meV, which is too few to say how often. The cell's size is still untested for atoms. The other functionals are at the main one's lattice constant, so part of their spread is strain. In graphene and h-BN, RPBE gains about 0.8 eV for each Å by which the sheet's bonds lengthen in all, which can be most of a low barrier, and rev-vdW-DF2 a third of that. "], "members": [{"member": "hexagonal bilayer SiO₂", "r²SCAN+rVV10": 0.2, "HSE06+D3(BJ)": 0.23, "rev-vdW-DF2": 0.22, "RPBE+D3(0)": 0.21}, {"member": "monolayer 1H-MoS₂", "note": "In r²SCAN+rVV10 the top lies 2.0 eV under the free atom, so the barrier and any rate are only those of moving between two bound sites, and not of getting free. The top isn't a saddle, but the lowest point nearby at which the states of 1 and 3 μB cross in r²SCAN+rVV10, so this path changes its total spin there, and no rate is given. Only those two were calculated there. Each functional's energy is the mean of the two, with the weights at which r²SCAN+rVV10's forces cancel, and the top's moments, gaps and charge are those of the state of 1 μB. ", "r²SCAN+rVV10": 0.77, "HSE06+D3(BJ)": 0.68, "rev-vdW-DF2": 0.72, "RPBE+D3(0)": 0.84}, {"member": "monolayer 1H-WSe₂", "note": "In r²SCAN+rVV10 no hump of the path rises 0.02 eV over its highest minimum, so that minimum is given as its top. A trap lies on the path, out of which the atom has to climb about 1.3 eV in r²SCAN+rVV10, more than the barrier from above. In r²SCAN+rVV10 the top lies 2.0 eV under the free atom, so the barrier and any rate are only those of moving between two bound sites, and not of getting free. 1 of the proposed minima didn't relax in DFT, and could be lower.", "r²SCAN+rVV10": 0.0, "HSE06+D3(BJ)": 0.0, "rev-vdW-DF2": 0.0, "RPBE+D3(0)": 0.0}, {"member": "monolayer 1H-WS₂", "note": "In r²SCAN+rVV10 the top lies 1.6 eV under the free atom, so the barrier and any rate are only those of moving between two bound sites, and not of getting free.", "r²SCAN+rVV10": 0.49, "HSE06+D3(BJ)": 0.33, "rev-vdW-DF2": 0.41, "RPBE+D3(0)": 0.56}, {"member": "monolayer h-BN", "note": "In r²SCAN+rVV10 the top lies 1.3 eV over the free atom, so a landed atom leaves the sheet more easily than it passes, unless leaving has as high a barrier, which wasn't calculated. The guest is one of the sheet's own elements, so it can fill an empty site, or change places with one of the sheet's atoms. Only its own passage was searched, and such an exchange may be far easier, so no rate is given.", "r²SCAN+rVV10": 1.89, "HSE06+D3(BJ)": 2.05, "rev-vdW-DF2": 1.73, "RPBE+D3(0)": 1.59}], "agreement": {"margin": 0.1, "all methods": {"on_each_member's_sign": {"agree": 4, "disagree": 0, "too_close_to_tell": 1}, "on_each_pair's_order": {"agree": 9, "disagree": 0, "too_close_to_tell": 1}}, "HSE06+D3(BJ) against r²SCAN+rVV10": {"on_each_member's_sign": {"agree": 4, "disagree": 0, "too_close_to_tell": 1}, "on_each_pair's_order": {"agree": 9, "disagree": 0, "too_close_to_tell": 1}, "mean_difference": -0.012, "mean_absolute_difference_as_percent_of_the_mean_size": 13.1, "mean_absolute_difference_in_changes_between_members_as_percent_of_their_mean_size": 17.5}, "rev-vdW-DF2 against r²SCAN+rVV10": {"on_each_member's_sign": {"agree": 4, "disagree": 0, "too_close_to_tell": 1}, "on_each_pair's_order": {"agree": 10, "disagree": 0}, "mean_difference": -0.054, "mean_absolute_difference_as_percent_of_the_mean_size": 9.3, "mean_absolute_difference_in_changes_between_members_as_percent_of_their_mean_size": 10.1}, "RPBE+D3(0) against r²SCAN+rVV10": {"on_each_member's_sign": {"agree": 4, "disagree": 0, "too_close_to_tell": 1}, "on_each_pair's_order": {"agree": 10, "disagree": 0}, "mean_difference": -0.03, "mean_absolute_difference_as_percent_of_the_mean_size": 13.4, "mean_absolute_difference_in_changes_between_members_as_percent_of_their_mean_size": 18.6}}}, {"quantity": "the atom's binding energy in the deepest minimum that was found at the opening with the sheet's atoms in their places, from the free atom (positive where it binds), in eV", "methods_and_checks": ["Plane-wave PAW DFT in VASP 6.6.1, on a neutral, free-standing sheet. r²SCAN+rVV10 (in TaS₂ and NbS₂, rev-vdW-DF2) relaxed the minima and paths, which the learned potential PET-MAD-S 1.6 proposed, and the other functionals are single points at its structures. Energies are static, with no zero-point terms. This kind missed its only measured barrier: r²SCAN+rVV10 gives 4.2 eV for H through flat graphene, four times the 1.0 eV that one lab infers for it (Sun et al., arXiv:1912.09220), perhaps of another process. H's binding to graphene is within 3% of a value inferred from its lifetime on graphite, and Si's bond in graphene's vacancy within 4% of its imaged length. Six of seven observed sites or moments are right. The exception is H on h-BN, which is seen on B in a thin film, and here rests unbonded. Nothing is checked for the chalcogenides, or for a barrier at a defect. The search can miss a lower path or minimum. Two random cases that were searched again, harder and from another seed, gave the same within 1 meV, which is too few to say how often. The cell's size is still untested for atoms. The other functionals are at the main one's lattice constant, so part of their spread is strain. In graphene and h-BN, RPBE gains about 0.8 eV for each Å by which the sheet's bonds lengthen in all, which can be most of a low barrier, and rev-vdW-DF2 a third of that. "], "members": [{"member": "hexagonal bilayer SiO₂", "r²SCAN+rVV10": 0.42, "HSE06+D3(BJ)": 0.37, "rev-vdW-DF2": 0.36, "RPBE+D3(0)": 0.39}, {"member": "monolayer 1H-MoS₂", "r²SCAN+rVV10": 2.79, "HSE06+D3(BJ)": 2.95, "rev-vdW-DF2": 2.68, "RPBE+D3(0)": 2.76}, {"member": "monolayer 1H-WSe₂", "note": "1 of the proposed minima didn't relax in DFT, and could be lower.", "r²SCAN+rVV10": 3.22, "HSE06+D3(BJ)": 3.6, "rev-vdW-DF2": 3.28, "RPBE+D3(0)": 3.08}, {"member": "monolayer 1H-WS₂", "note": "In r²SCAN+rVV10 a minimum with an atom of the sheet out of its place lies 1.25 eV deeper.", "r²SCAN+rVV10": 2.06, "HSE06+D3(BJ)": 2.16, "rev-vdW-DF2": 2.03, "RPBE+D3(0)": 2.03}, {"member": "monolayer h-BN", "r²SCAN+rVV10": 0.63, "HSE06+D3(BJ)": 0.59, "rev-vdW-DF2": 0.66, "RPBE+D3(0)": 0.57}], "agreement": {"margin": 0.1, "all methods": {"on_each_member's_sign": {"agree": 5, "disagree": 0}, "on_each_pair's_order": {"agree": 10, "disagree": 0}}, "HSE06+D3(BJ) against r²SCAN+rVV10": {"on_each_member's_sign": {"agree": 5, "disagree": 0}, "on_each_pair's_order": {"agree": 10, "disagree": 0}, "mean_difference": 0.11, "mean_absolute_difference_as_percent_of_the_mean_size": 8.0, "mean_absolute_difference_in_changes_between_members_as_percent_of_their_mean_size": 13.7}, "rev-vdW-DF2 against r²SCAN+rVV10": {"on_each_member's_sign": {"agree": 5, "disagree": 0}, "on_each_pair's_order": {"agree": 10, "disagree": 0}, "mean_difference": -0.022, "mean_absolute_difference_as_percent_of_the_mean_size": 3.2, "mean_absolute_difference_in_changes_between_members_as_percent_of_their_mean_size": 5.5}, "RPBE+D3(0) against r²SCAN+rVV10": {"on_each_member's_sign": {"agree": 5, "disagree": 0}, "on_each_pair's_order": {"agree": 10, "disagree": 0}, "mean_difference": -0.058, "mean_absolute_difference_as_percent_of_the_mean_size": 3.2, "mean_absolute_difference_in_changes_between_members_as_percent_of_their_mean_size": 3.2}}}]}